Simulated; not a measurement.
{"formula": "C16H6CoN10", "space_group": "P2_1/c", "property": "relaxed structure and formation energy", "method": {"name": "r²SCAN+rVV10", "program": "dft", "known_error": "On molecular and organic crystals with hydrogen in our tests, none with a Hubbard U, it put 14 formation energies 0.1 eV per atom below their measured enthalpies, and made volumes 5% too small, on average. Its competing phases and elements may have used any of our builds. Put on one zero, their energies agreed within 0.13 meV per atom in nine of ten, but about one magnetic run in fifty ended in another state."}, "notes": ["The hull is built from a list of measured and predicted phases of these elements, in the same method. Most of those were relaxed by a learned potential and then loosely by DFT, which in a few left the potential's cell as it was.", "In our tests the cohesive energies of 22 transition metals missed by 0.4 eV per atom on average, and a compound carries its elements' errors in proportion.", "An organic compound can lie far above the hull and still keep, since its bonds change only over high barriers.", "The groups are judged by their atoms' distances, and leave out bonds to metals.", "A label such as C1 counts that element's sites, in the structure's order.", "The formation energy is relative to ferromagnetic fcc Co (lower in r²SCAN+rVV10 than its usual form), graphite, N₂ molecules and H₂ molecules.", "Our list of phases has no other structure of this formula, so none was compared.", "Without a U, the gap in r²SCAN+rVV10 of a compound with moments on an open d shell can be several times too narrow.", "r²SCAN+rVV10 can choose the wrong magnetic order, or give one to a crystal that really has none."], "structure": {"cell": {"a": 7.39, "b": 11.33, "c": 10.795, "beta": 115.68}, "sites": [["Co", "2a", 0, 0, 0], ["C", "4e", 0.0431, 0.2356, 0.4142], ["C", "4e", 0.0889, 0.1191, 0.4008], ["C", "4e", 0.1071, 0.0311, 0.512], ["C", "4e", 0.1324, 0.0852, 0.2939], ["C", "4e", 0.1888, 0.0899, 0.6464], ["C", "4e", 0.2454, 0.5637, 1.0186], ["C", "4e", 0.347, 0.6065, 0.4289], ["C", "4e", 0.4673, 0.6656, 0.3731], ["N", "4e", 0.0077, 0.1673, 0.9307], ["N", "4e", 0.1658, 0.0552, 0.2025], ["N", "4e", 0.2553, 0.1409, 0.749], ["N", "4e", 0.2505, 0.5582, 0.4727], ["N", "4e", 0.3552, 0.637, 1.0217], ["H", "4e", 0.3772, 0.7312, 0.2973], ["H", "4e", 0.4096, 0.2102, 0.0433], ["H", "4e", 0.4711, 0.1021, 0.1744]], "relaxed_in": "r²SCAN+rVV10", "before_relaxation": {"source": "a measured one from the Crystallography Open Database", "space_group": "P2_1/c", "cell": {"a": 7.575, "b": 11.484, "c": 11.108, "beta": 107.1}, "sites": [["Co", "2a", 0, 0, 0], ["C", "4e", 0.0598, 0.2416, 0.4222], ["C", "4e", 0.0888, 0.1181, 0.3999], ["C", "4e", 0.0973, 0.0262, 0.5056], ["C", "4e", 0.1098, 0.0808, 0.2786], ["C", "4e", 0.1819, 0.0846, 0.6262], ["C", "4e", 0.2367, 0.5601, 0.9986], ["C", "4e", 0.3463, 0.5924, 0.4235], ["C", "4e", 0.4832, 0.645, 0.363], ["N", "4e", 0.0376, 0.1642, 0.9393], ["N", "4e", 0.1258, 0.0523, 0.1859], ["N", "4e", 0.2464, 0.1292, 0.7184], ["N", "4e", 0.2484, 0.5616, 0.4751], ["N", "4e", 0.3432, 0.6259, 0.9933], ["H", "4e", 0.4235, 0.693, 0.3], ["H", "4e", 0.431, 0.185, 0.0789], ["H", "4e", 0.462, 0.0877, 0.169]]}}, "values": {"formation_energy_eV_per_atom": 0.329, "energy_above_hull_meV_per_atom": 440, "cohesive_energy_eV_per_atom": 5.44, "band_gap_eV": 1.33, "gap_is_direct": false, "least_direct_gap_eV": 1.38, "density_g_per_cm3": 1.62, "volume_Å3_per_atom": 12.34, "magnetic_order": "antiferromagnetic", "kind_of_order_is_decided_in_this_method": true, "net_moment_μB_per_formula_unit": 0.0, "covalent_groups_of_non_metals_per_formula_unit": {"C12N8": 1, "C2H3N": 2}, "dimensions_of_bonding": 2, "is_polar": false, "nearest_neighbours_Å": {"C–H": 1.09, "C–N": 1.15, "C–C": 1.38, "Co–N": 2.05}, "neighbours": {"Co": "6 N (2 at 2.05, 2 at 2.09 and 2 at 2.10 Å) [CoN₆ octahedron, angles 85 to 95°]", "C1, C4, C5, C6 and C7": "1 N at 1.15 to 1.17 Å and 1 C at 1.38 to 1.47 Å (N–C–C 177 to 179°)", "C2": "3 C (1 at 1.38, 1 at 1.39 and 1 at 1.52 Å)", "C3": "4 C at 1.46 to 1.65 Å", "C8": "3 H at 1.09 Å and 1 C at 1.44 Å", "N1, N2 and N4": "1 C at 1.15 to 1.17 Å and 1 Co at 2.05 to 2.10 Å (C–N–Co 137 to 167°)", "N3 and N5": "1 C at 1.15 Å", "H1, H2 and H3": "1 C at 1.09 Å"}, "lowest_mixture_of_other_formulas": [{"formula": "C3H6N6", "space_group": "P2_1/c", "share_of_atoms": 0.455, "formation_energy_eV_per_atom": -0.23}, {"formula": "C", "share_of_atoms": 0.394}, {"formula": "N2", "space_group": "P4_2/mnm", "share_of_atoms": 0.121, "formation_energy_eV_per_atom": -0.047, "structure_is_from": "the Materials Project"}, {"formula": "Co", "share_of_atoms": 0.03}], "energy_above_that_mixture_meV_per_atom": 440}, "measured": ["Measured at 295 K: a = 7.575 Å, b = 11.484 Å, c = 11.108 Å and β = 107.10° (Inorganic Chemistry, 2012; COD 4330437). The relaxed volume is 11.8% smaller. In the measured cell, the relaxed fractional coordinates put the farthest atom 0.56 Å from its measured place. One C atom's nearest N in the measured crystal lies at 1.12 Å, and in the relaxed one those two lie 1.17 Å apart. Either the calculation or the measurement may be at fault, since published coordinates are often much less sure than the cell."], "notes_on_the_results": {"notes": ["DFT reaches this structure both by itself and after a learned potential has taken the relaxation's first steps. No distortion of lower symmetry was looked for, except any that an order of spins or orbitals brings, so the crystal may be unstable against one.", "Its volume ends 12% smaller than in the measured structure from which it began. The calculation leaves out thermal and zero-point expansion.", "The strongest bonds, judged by their lengths, form layers, and the shortest contact between those is N–H at 2.46 Å. Between atoms other than H it is C–C at 3.21 Å.", "The band gap is indirect, from Γ to the zone-boundary point k = (0, 0, 0.5). The least direct gap lies at Γ. Here k is in the reciprocal axes of the conventional cell."]}, "run_times": {"relaxation_and_ground_state": ["The learned potential PET-OMat, first guess at the structure, which DFT may not use (66 atoms): 50 s on 4 vCPUs (AMD EPYC).", "r²SCAN+rVV10 single point, 18 runs: from 10 s (66 atoms, 12 k-points, light settings) to 56 s (132 atoms, 20 k-points, spin-polarised, light settings) on 16 vCPUs (AMD EPYC), summing to 9.2 min.", "r²SCAN+rVV10 relaxation, 8 runs (spin-polarised): from 33 s (66 atoms, 24 k-points, 2 steps) to 3.2 min (66 atoms, 24 k-points, 18 steps) on 16 vCPUs (AMD EPYC), summing to 10 min.", "r²SCAN+rVV10 single point with band energies, 2 runs (66 atoms, 48 k-points, spin-polarised): 2.0 min (bands at 45 k-points) and 2.7 min (bands at 84 k-points) on 16 vCPUs (AMD EPYC).", "Together these used 6.4 vCPU-hours."]}}